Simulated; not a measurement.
{"formula": "KGaSnSe4", "space_group": "I222", "property": "the band gap in LAK, TASK, mTASK or HLE17, semilocal stand-ins for a hybrid", "method": {"name": "a meta-GGA made for gaps, starting from the crystal as relaxed in r²SCAN+rVV10", "program": "VASP 6.6.1", "settings": {"functional": "TASK"}, "run_in": "TASK", "in_general": "Each meta-GGA is self-consistent on the ground state's structure and magnetic order, without spin–orbit coupling. In our tests against measured gaps, mean errors for s–p semiconductors and wide-gap insulators were: TASK +0.1 and −0.5 eV, mTASK +0.4 and +0.5, LAK −0.2 and −2.4, HLE17 −0.3 and −1.7, and r²SCAN −0.6 and −2.5. All were low for oxides with empty d shells, and TASK averaged −0.7 in oxides and fluorides. VASP gives the levels, and our own scripts find the band edges. Any check in GPAW calls Libxc through a wrapper of our own for LAK and HLE17, and makes some of its PAW files afresh.", "caveats": ["The real crystal is tetragonal, of the TlSe type, with Ga and Sn mixed on one site and half its K sites empty. This is an ordered model of it, in I222."]}, "structure": {"cell": {"a": 6.434, "b": 8.118, "c": 8.126}, "sites": [["K", "2a", 0, 0, 0], ["Ga", "2c", 0, 0, 0.5], ["Sn", "2d", 0, 0.5, 0], ["Se", "8k", 0.2368, 0.1676, 0.662]], "relaxed_in": "r²SCAN+rVV10", "starting_structure": "a guess, made by ordering the partly filled sites of an entry of the Crystallography Open Database"}, "values": {"band_gap_in_TASK_in_eV": 2.54, "excess_of_the_least_direct_gap_over_the_band_gap_in_TASK_in_eV": 0}, "notes_on_the_results": {"notes": ["Band gap in TASK, by VASP, on the structure that r²SCAN+rVV10 gave: 2.54 eV, direct, at the zone-boundary point k = (0, 0, 1). Here k is in the reciprocal axes of the conventional cell.", "Band gap in r²SCAN+rVV10 itself, by our DFT code in the ground state: 1.98 eV, direct, at the zone-boundary point k = (0, 0, 1)."]}, "run_times": {"this_calculation": ["VASP, TASK ground state and band-edge search (7 atoms, 45 k-points): 2.1 min on 16 vCPUs (AMD EPYC)."]}}